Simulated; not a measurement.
{"formula": "C14H16MnN2O6", "space_group": "P2_1/c", "property": "relaxed structure and formation energy", "method": {"name": "r²SCAN+rVV10", "program": "dft", "known_error": "On molecular and organic crystals with hydrogen in our tests, none with a Hubbard U, it put 14 formation energies 0.1 eV per atom below their measured enthalpies, and made volumes 5% too small, on average. Its competing phases and elements may have used any of our builds. Put on one zero, their energies agreed within 0.13 meV per atom in nine of ten, but about one magnetic run in fifty ended in another state."}, "notes": ["The hull is built from a list of measured and predicted phases of these elements, in the same method. Most of those were relaxed by a learned potential and then loosely by DFT, which in a few left the potential's cell as it was.", "In our tests the cohesive energies of 22 transition metals missed by 0.4 eV per atom on average, and a compound carries its elements' errors in proportion.", "The formation energy leaves out zero-point energy, which matters with so much hydrogen.", "An organic compound can lie far above the hull and still keep, since its bonds change only over high barriers.", "The groups are judged by their atoms' distances, and leave out bonds to metals.", "A label such as H1 counts that element's sites, in the structure's order.", "The formation energy is relative to N₂ molecules, H₂ molecules, antiferromagnetic δ-Mn (lower in r²SCAN+rVV10 than its usual form), graphite and O₂ molecules.", "Our list of phases has no other structure of this formula, so none was compared.", "Without a U, the gap in r²SCAN+rVV10 of a compound with moments on an open d shell can be several times too narrow.", "r²SCAN+rVV10 can choose the wrong magnetic order, or give one to a crystal that really has none."], "caution": "Some of these results are doubtful; see the notes after them.", "structure": {"cell": {"a": 9.193, "b": 8.49, "c": 11.114, "beta": 124.5}, "sites": [["N", "4e", 0.2694, 0.0688, 0.0575], ["H", "4e", 0.0209, 0.1588, 0.2055], ["H", "4e", 0.0903, -0.0085, 0.2908], ["H", "4e", 0.1751, 0.0469, 0.6357], ["H", "4e", 0.1668, 0.1742, 0.8582], ["H", "4e", 0.2714, 0.7039, 0.3365], ["H", "4e", 0.3025, 0.0409, 0.563], ["H", "4e", 0.394, 0.5319, 0.7613], ["H", "4e", 0.4567, 0.2295, 0.4194], ["Mn", "2a", 0, 0, 0], ["C", "4e", 0.1428, 0.664, 0.0215], ["C", "4e", 0.2599, 0.5289, 0.1201], ["C", "4e", 0.287, 0.151, 0.964], ["C", "4e", 0.4, 0.666, 0.3657], ["C", "4e", 0.4161, 0.5791, 0.267], ["C", "4e", 0.4149, 0.0349, 0.1891], ["C", "4e", 0.4496, 0.2034, -0.0011], ["O", "4e", 0.0909, 0.0642, 0.2217], ["O", "4e", 0.093, 0.6622, 0.8897], ["O", "4e", 0.0995, 0.733, 0.5769]], "relaxed_in": "r²SCAN+rVV10", "before_relaxation": {"source": "a measured one from the Crystallography Open Database", "space_group": "P2_1/c", "cell": {"a": 9.26, "b": 8.728, "c": 11.294, "beta": 124.93}, "sites": [["N", "4e", 0.2705, 0.0792, 0.0622], ["H", "4e", 0.0516, 0.146, 0.2219], ["H", "4e", 0.0658, 0.0017, 0.2725], ["H", "4e", 0.1853, 0.0275, 0.6279], ["H", "4e", 0.1904, 0.1816, 0.8822], ["H", "4e", 0.2885, 0.6982, 0.3347], ["H", "4e", 0.3, 0.0146, 0.5672], ["H", "4e", 0.4049, 0.5058, 0.7588], ["H", "4e", 0.4611, 0.2427, 0.4406], ["Mn", "2a", 0, 0, 0], ["C", "4e", 0.1433, 0.673, 0.019], ["C", "4e", 0.2581, 0.5417, 0.116], ["C", "4e", 0.2902, 0.1567, 0.9727], ["C", "4e", 0.3988, 0.6676, 0.3596], ["C", "4e", 0.4148, 0.5869, 0.2636], ["C", "4e", 0.4172, 0.0467, 0.1934], ["C", "4e", 0.4525, 0.2029, 0.0071], ["O", "4e", 0.0825, 0.0553, 0.2185], ["O", "4e", 0.0864, 0.6665, 0.8879], ["O", "4e", 0.1096, 0.7225, 0.575]]}}, "values": {"formation_energy_eV_per_atom": -0.445, "energy_above_hull_meV_per_atom": 150, "cohesive_energy_eV_per_atom": 4.94, "band_gap_eV": 1.69, "gap_is_direct": false, "least_direct_gap_eV": 1.82, "density_g_per_cm3": 1.69, "volume_Å3_per_atom": 9.16, "magnetic_order": "ferromagnetic", "kind_of_order_is_decided_in_this_method": false, "net_moment_μB_per_formula_unit": 5.0, "covalent_groups_of_non_metals_per_formula_unit": {"C7H6NO2": 2, "H2O": 2}, "dimensions_of_bonding": 2, "is_polar": false, "nearest_neighbours_Å": {"H–O": 0.98, "H–C": 1.08, "C–O": 1.26, "N–C": 1.34, "C–C": 1.39, "Mn–O": 2.14}, "neighbours": {"N": "2 C at 1.34 Å (118° apart) and 1 Mn at 2.26 Å", "H1": "1 O at 0.98 Å, facing 1 O at 1.81 Å (O–H···O 154°)", "H2": "1 O at 0.99 Å, facing 1 O at 1.70 Å (O–H···O 168°)", "H3, H4, H5, H6, H7 and H8": "1 C at 1.08 to 1.10 Å", "Mn": "4 O (2 at 2.14 and 2 at 2.18 Å) and 2 N at 2.26 Å [MnO₄N₂ octahedron]", "C1": "2 O at 1.26 Å (125° apart) and 1 C at 1.53 Å", "C2": "2 H at 1.09 and 1.10 Å (107° apart) and 2 C at 1.50 and 1.53 Å (C–C–C 115°)", "C3 and C6": "1 H at 1.08 to 1.09 Å, 1 N at 1.34 Å and 1 C at 1.39 Å (N–C–C 122 to 123°)", "C4 and C7": "1 H at 1.08 Å and 2 C at 1.39 to 1.40 Å (C–C–C 119°)", "C5": "3 C (1 at 1.39, 1 at 1.40 and 1 at 1.50 Å)", "O1": "2 H at 0.98 and 0.99 Å (111° apart) and 1 Mn at 2.18 Å", "O2": "1 C at 1.26 Å", "O3": "1 C at 1.26 Å and 1 Mn at 2.14 Å (C–O–Mn 129°)"}, "lowest_mixture_of_other_formulas": [{"formula": "NH3·H2O", "space_group": "Pbca", "share_of_atoms": 0.359, "formation_energy_eV_per_atom": -0.675}, {"formula": "C", "share_of_atoms": 0.353}, {"formula": "H2O", "space_group": "R-3", "share_of_atoms": 0.154, "formation_energy_eV_per_atom": -1.067, "structure_is_from": "the Materials Project"}, {"formula": "MnO(OH)", "space_group": "P2_1/c", "share_of_atoms": 0.103, "formation_energy_eV_per_atom": -1.754, "structure_is_from": "the Materials Project"}, {"formula": "CH4", "space_group": "I-43m", "share_of_atoms": 0.032, "formation_energy_eV_per_atom": -0.258, "structure_is_from": "the Materials Project"}], "energy_above_that_mixture_meV_per_atom": 150}, "measured": ["Measured at 298 K: a = 9.260 Å, b = 8.728 Å, c = 11.294 Å and β = 124.93° (Qin et al., Acta Crystallographica E, 2007; COD 2213548). The relaxed volume is 4.5% smaller. In the measured cell, the relaxed fractional coordinates put every atom but H within 0.15 Å of its measured place, and every H within 0.26 Å. A measured place of H is often rough, above all where it was found with X-rays, which hardly see H and put it too near the atom that it is bonded to."], "notes_on_the_results": {"notes": ["DFT reaches this structure both by itself and after a learned potential has taken the relaxation's first steps. No distortion of lower symmetry was looked for, except any that an order of spins or orbitals brings, so the crystal may be unstable against one.", "The lowest orders that were compared lie within 1 meV per magnetic atom of each other, so in this method the crystal would order only below about 10 K, if at all, unless other pairs of spins couple more strongly.", "The strongest bonds, judged by their lengths, form layers, and the shortest contact between those is H–O at 1.70 Å. Between atoms other than H it is O–O at 2.67 Å.", "The magnetic order is undecided, since the lowest states are too close to rank with confidence.", "The band gap runs from the top of the valence bands at Γ in the majority spin to the bottom of the conduction bands at the zone-boundary point k = (0.5, 0, 0) in the other. The least direct gap within one spin lies at Γ. Here k is in the reciprocal axes of the conventional cell."]}, "run_times": {"relaxation_and_ground_state": ["The learned potential PET-OMat, first guess at the structure, which DFT may not use (78 atoms): 41 s on 4 vCPUs (Intel Xeon).", "r²SCAN+rVV10 single point, 9 runs (spin-polarised): from 10 s (78 atoms, 18 k-points, light settings) to 28 s (156 atoms, 8 k-points, light settings) on 16 vCPUs (AMD EPYC), summing to 2.7 min.", "r²SCAN+rVV10 relaxation, 5 runs (78 atoms, spin-polarised): from 20 s (18 k-points, 2 steps) to 95 s (18 k-points, 16 steps) on 16 vCPUs (AMD EPYC), summing to 4.3 min.", "r²SCAN+rVV10 single point with band energies, 3 runs (78 atoms, 60 k-points, spin-polarised): from 35 s (bands at 20 k-points) to 80 s (bands at 48 k-points) on 16 vCPUs (AMD EPYC), summing to 2.6 min.", "Together these used 2.6 vCPU-hours."]}}